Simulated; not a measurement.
{"formula": "BaB6", "space_group": "Pm-3m", "property": "the elastic constants, and the bulk, shear and Young's moduli", "method": {"name": "small strains, starting from the crystal as relaxed in r²SCAN", "program": "VASP 6.6.1", "run_in": "r²SCAN", "as_run": ["VASP strained the relaxed crystal, in r²SCAN."], "in_general": "The cell is strained slightly along each independent direction, its atoms are relaxed, and the elastic constants are read from the stresses, in the ground state's own method and magnetic order. The moduli are Hill's means for a dense polycrystal at 0 K. They say how a perfect crystal gives at first, and nothing of when it yields or breaks. Our DFT code, VASP or ABINIT gives the forces and stresses, and our own scripts fit the constants to them. Outside our DFT code they also relax the atoms, and they correct VASP's stress for its cutoff."}, "notes": ["VASP strained the relaxed crystal, in r²SCAN."], "structure": {"cell": {"a": 4.267}, "sites": [["Ba", "1a", 0, 0, 0], ["B", "6f", 0.2054, 0.5, 0.5]], "relaxed_in": "r²SCAN", "starting_structure": "a measured one from the Crystallography Open Database"}, "values": {"bulk_modulus_in_GPa": 150, "shear_modulus_in_GPa": 139, "Young's_modulus_in_GPa": 319}, "notes_on_the_results": {"notes": ["Elastic constants in GPa (atoms relaxed under strains of about 2%): C₁₁ = 395, C₁₂ = 26.8, C₄₄ = 115.", "A polycrystal, by Hill's mean: bulk modulus 150 GPa, shear modulus 139 GPa, Young's modulus 319 GPa, Poisson's ratio 0.14."]}, "run_times": {"this_calculation": ["The learned potential PET-OMat, finite-difference Hessian to precondition DFT's relaxation, 2 runs (7 atoms): 8 s each on 4 vCPUs (AMD EPYC).", "VASP, r²SCAN relaxation in a fixed cell for the elastic constants, 2 runs (7 atoms, 16×16×16 k-mesh, 3 steps): 4.5 to 7.8 min each on 16 vCPUs.", "Together these used 3.3 vCPU-hours."]}}